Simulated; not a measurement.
{"formula": "Ti2V2Ga3", "space_group": "Cmmm", "property": "a calculation that gave no result", "of": {"calculation": "the spins' linear response", "settings": {"transition": "Curie", "functional": "r2SCAN"}}, "method": {"name": "the spins' linear response, for the crystal as relaxed in r²SCAN", "program": "dft"}, "caution": "The crystal's structure or ground state is in some doubt; see the notes after the results.", "structure": {"cell": {"a": 4.158, "b": 18.566, "c": 2.661}, "sites": [["Ti", "4i", 0, 0.0733, 0], ["V", "4i", 0, 0.2139, 0], ["Ga", "2c", 0.5, 0, 0.5], ["Ga", "4j", 0, 0.3457, 0.5]], "relaxed_in": "r²SCAN", "starting_structure": "a calculated one from the Alexandria database"}, "ground_state": {"method": "r²SCAN", "program": "dft", "energy_above_hull_meV_per_atom": 96, "magnetic_order": "ferromagnetic", "kind_of_order_is_decided_in_this_method": false}, "notes_on_the_results": {"notes": ["The calculation in r²SCAN gave no ordering temperature. In this calculation the moments die, so there is nothing to couple.", "The remaining notes are on the crystal's structure and ground state.", "The magnetic order is undecided, since the lowest states are too close to rank with confidence. DFT often gives a metal weak moments that the real one lacks, so this one's may not be real."]}, "run_times": {"this_calculation": ["r²SCAN single point (7 atoms, 140 k-points, spin-polarised, light settings): 8 s on 4 vCPUs (AMD EPYC)."]}}